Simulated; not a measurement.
{"formula": "RbBi2Br7", "space_group": "P-1", "property": "refractive index and optical absorption", "method": {"name": "r²SCAN with spin–orbit coupling, by independent particles, with the shift that would give HSE06's gap without the coupling, and without excitons, local fields or phonons", "program": "dft", "known_error": "In our tests it missed 15 measured gaps of compounds of Tl, Pb or Bi by 0.4 eV on average, mostly too low, and eight refractive indices were 4% too high."}, "notes": ["Each transition is smeared by 0.1 eV, which limits how well an onset is placed.", "The remaining notes are on the crystal's structure and ground state.", "Without spin–orbit coupling, the gap in r²SCAN+rVV10 of a compound of Pb, Bi or Po can be far wider than the real one, as it is in PbTe and Bi₂Te₃.", "With spin–orbit coupling a gap in r²SCAN+rVV10 is usually too narrow, so it needn't be nearer the real one than the gap without."], "values": {"refractive_index_at_long_wavelengths": 2.2, "electronic_permittivity": 4.83, "refractive_index_at_589_nm": 2.4, "refractive_index_at_589_nm_by_polarisation": {"at 23° from a": 2.37, "at 28° from c": 2.4, "at 27° from b": 2.43}, "birefringence_at_long_wavelengths": 0.042, "birefringence_at_589_nm": 0.056, "abbe_number": 6.1, "onset_of_direct_absorption_at_1_per_μm_eV": 2.94, "onset_above_band_gap_eV": 0.03, "onset_of_direct_absorption_at_10_per_μm_eV": 2.95, "direct_absorption_at_589_nm_per_μm": 0, "efficiency_of_an_ideal_solar_cell_0.5_μm_thick_by_direct_absorption_percent": 5.3}, "structure": {"cell": {"a": 7.459, "b": 9.521, "c": 10.451, "alpha": 75.66, "beta": 84.46, "gamma": 76.63}, "sites": [["Rb", "2i", 0.1072, 0.1397, 0.1963], ["Bi", "2i", 0.1897, 0.292, 0.5663], ["Bi", "2i", 0.3715, 0.643, 0.1224], ["Br", "2i", -0.0057, 0.7809, 0.1599], ["Br", "2i", 0.135, 0.6244, 0.5713], ["Br", "2i", 0.2263, 0.0092, 0.5561], ["Br", "2i", 0.2481, 0.4881, 0.947], ["Br", "2i", 0.382, 0.876, 0.9208], ["Br", "2i", 0.3872, 0.3417, 0.328], ["Br", "2i", 0.4541, 0.7987, 0.2986]], "relaxed_in": "r²SCAN+rVV10", "starting_structure": "a calculated one from the Materials Project"}, "ground_state": {"method": "r²SCAN+rVV10", "program": "dft", "energy_above_hull_meV_per_atom": 6, "magnetic_order": "none"}, "notes_on_the_results": {"notes": ["Every transition is moved up by 0.49 eV, which without the coupling would make the least direct gap 3.74 eV, as in HSE06. The coupling narrows r²SCAN's least direct gap by 0.80 eV, to 2.45 eV, which the shift makes 2.94 eV. It narrows r²SCAN's band gap by 0.79 eV, and the same change turns the 3.70 eV in HSE06 into 2.91 eV.", "Up to 10 eV, the mean ε₂, smoothed, has peaks of 5.0 at 4.3 eV and 5.8 at 5.9 eV.", "Sunlight (AM1.5G) offers 2.4 mA/cm² above the band gap of 2.91 eV, of which a film 500 nm thick on a mirror, with no reflection at its front, absorbs 2.2. With only the radiative loss of a perfect absorber with that gap, a film's efficiency would be 5.3%.", "Without the coupling, by the same functional and shift, absorption would reach 1 per μm at 3.74 eV, which is 0.04 eV above its band gap of 3.70 eV; the index at 589 nm would be 2.27; the Abbe number would be 12.6; a film's efficiency would be 0.4%."]}, "run_times": {"this_property": ["r²SCAN single point (20 atoms, 18 k-points): 23 s on 4 vCPUs (AMD EPYC).", "r²SCAN single point (20 atoms, 60 k-points): 19 s on 16 vCPUs (AMD EPYC).", "r²SCAN single point with band energies, 3 runs (20 atoms, 18 k-points): from 9 s (bands at 15 k-points) to 23 s (bands at 65 k-points) on 16 vCPUs (AMD EPYC), summing to 51 s.", "HSE06 single point with band energies (20 atoms, 8 k-points, bands at 7 k-points): 36 s on 32 vCPUs (AMD EPYC).", "r²SCAN+SOC single point with band energies (20 atoms, 18 k-points, with a search for the band edges over many further k-points): 27 s on 16 vCPUs (AMD EPYC).", "r²SCAN+SOC single point with independent-particle optics (20 atoms, 18 k-points, 144-point k-mesh for the optics, 238 empty bands): 47 min on 16 vCPUs (AMD EPYC).", "r²SCAN single point with independent-particle optics, 2 runs (20 atoms, 119 empty bands): 2.0 min (18 k-points, 144-point k-mesh for the optics) and 4.5 min (30 k-points) on 16 vCPUs (AMD EPYC).", "Together these used 15 vCPU-hours."]}}